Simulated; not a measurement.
{"formula": "ScRuGe", "space_group": "Pnma", "property": "relaxed structure and formation energy", "method": {"name": "r²SCAN", "program": "dft", "known_error": "On alloys and other crystals with few anions or none in our tests, it missed measured formation enthalpies by 0.05 eV per atom and volumes by 1.5% on average. Its competing phases and elements may have used any of our builds. Put on one zero, their energies agreed within 0.13 meV per atom in nine of ten, but about one magnetic run in fifty ended in another state."}, "notes": ["A learned potential took the relaxation's first steps, and DFT finished it. No distortion of lower symmetry was looked for, except any that an order of spins or orbitals brings, so the crystal may be unstable against one.", "The hull is built from a list of measured and predicted phases of these elements, in the same method. Most of those were relaxed by a learned potential and then loosely by DFT, which in a few left the potential's cell as it was.", "In our tests the cohesive energies of 22 transition metals missed by 0.4 eV per atom on average, and a compound carries its elements' errors in proportion.", "The states at the Fermi level are averaged over about 0.1 eV.", "The formation energy is relative to hcp Sc (ferromagnetic in r²SCAN, unlike the real metal; the moments lower that metal by about 40 meV per Sc atom), hcp Ru and diamond Ge."], "structure": {"cell": {"a": 6.686, "b": 4.243, "c": 7.081}, "sites": [["Sc", "4c", 0.0072, 0.25, 0.1923], ["Ru", "4c", 0.3433, 0.25, 0.9424], ["Ge", "4c", 0.2123, 0.25, 0.6118]], "relaxed_in": "r²SCAN", "before_relaxation": {"source": "a calculated one from the Alexandria database", "space_group": "Pnma", "cell": {"a": 6.701, "b": 4.271, "c": 7.145}, "sites": [["Sc", "4c", 0.0065, 0.25, 0.1916], ["Ru", "4c", 0.3425, 0.25, 0.9427], ["Ge", "4c", 0.2136, 0.25, 0.6126]]}}, "values": {"formation_energy_eV_per_atom": -0.772, "energy_above_hull_meV_per_atom": 77, "cohesive_energy_eV_per_atom": 5.51, "band_gap_eV": 0.0, "states_at_fermi_level_per_eV_per_atom": 0.86, "unenhanced_sommerfeld_coefficient_mJ_per_K2_per_mol_of_atoms": 2.03, "density_g_per_cm3": 7.23, "volume_Å3_per_atom": 16.74, "magnetic_order": "none", "dimensions_of_bonding": 3, "is_polar": false, "nearest_neighbours_Å": {"Ru–Ge": 2.47, "Sc–Ru": 2.81}, "neighbours": {"Sc": "6 Ru (4 at 2.81 to 2.94 and 2 at 3.30 Å), 6 Ge at 2.89 to 3.27 Å and 4 Sc (2 at 3.44 and 2 at 3.45 Å)", "Ru": "4 Ge (2 at 2.47 and 2 at 2.50 Å), 6 Sc (4 at 2.81 to 2.94 and 2 at 3.30 Å) and 2 Ru at 3.09 Å", "Ge": "4 Ru (2 at 2.47 and 2 at 2.50 Å) and 6 Sc at 2.89 to 3.27 Å"}, "shortest_distances_of_other_pairs_Å": {"Ge–Ge": 3.87}, "lowest_mixture_of_other_formulas": [{"formula": "Sc3Ru2Ge3", "space_group": "Cmcm", "share_of_atoms": 0.488, "formation_energy_eV_per_atom": -0.813, "structure_is_by_analogy": true}, {"formula": "Sc4Ru7Ge6", "space_group": "Im-3m", "share_of_atoms": 0.399, "formation_energy_eV_per_atom": -0.651, "structure_is_from": "the Materials Project"}, {"formula": "Sc6Ru5Ge", "space_group": "Immm", "share_of_atoms": 0.113, "formation_energy_eV_per_atom": -0.658, "structure_is_from": "Alexandria"}], "energy_above_that_mixture_meV_per_atom": -42}, "notes_on_the_results": {"notes": ["The crystal lies 77 meV per atom above another structure of this formula, one from the Materials Project in space group P-62m. That structure has a formation energy of −0.849 eV per atom and 16.1 Å³ per atom, and is listed with 9 atoms in its primitive cell. On its own mesh of k-points, that structure's gap is zero in r²SCAN. The Materials Project or the COD lists a sample in that space group.", "The relaxed crystal is itself among the listed phases, one built by analogy with a form of LuRuGe.", "No lower state came from starting with parallel or opposed spins."]}, "run_times": {"relaxation_and_ground_state": ["The learned potential PET-MAD, first guess at the structure, which DFT may not use (12 atoms): 14 s on 4 vCPUs (AMD EPYC).", "r²SCAN single point, 9 runs (12 atoms): from 12 s (192 k-points, light settings) to 44 s (160 k-points, spin-polarised, light settings) on 4 vCPUs (Intel Xeon), summing to 4.0 min.", "r²SCAN single point, 4 runs: from 11 s (12 atoms, 450 k-points) to 45 s (24 atoms, 96 k-points, spin-polarised, light settings) on 16 vCPUs (Intel Xeon), summing to 94 s.", "r²SCAN relaxation (12 atoms, 180 k-points, 6 steps): 21 s on 16 vCPUs (Intel Xeon).", "r²SCAN single point with band energies (12 atoms, 224 k-points, bands at 219 k-points): 15 s on 16 vCPUs (Intel Xeon).", "Together these used 51 vCPU-minutes."]}}